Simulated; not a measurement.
{"formula": "NbCo2", "space_group": "Fd-3m", "property": "relaxed structure and ground state", "method": {"name": "vdW-DF3-opt2", "program": "VASP 6.6.1", "in_general": "The crystal is relaxed with density functional theory in VASP, a plane-wave PAW code, using vdW-DF3-opt2, a nonlocal van der Waals functional, with spin. DFT starts from a learned potential's guess (PET-MAD or PET-OMat) where that lies near the starting structure, and from the starting structure too where the guess goes far. A few collinear magnetic orders are tried wherever a moment survives, and the relaxation keeps the starting symmetry unless such an order lowers it. All this is at 0 K, for perfectly ordered crystals, without zero-point energy, spin–orbit coupling or a Hubbard U. VASP gives the energies, forces and stresses, and our own optimiser moves the atoms and the cell, with the stress corrected for the finite cutoff."}, "structure": {"origin_choice": 2, "cell": {"a": 6.681}, "sites": [["Nb", "8a", 0.125, 0.125, 0.125], ["Co", "16d", 0.5, 0.5, 0.5]], "relaxed_in": "vdW-DF3-opt2", "starting_structure": "a measured one from the Crystallography Open Database", "before_relaxation": {"space_group": "Fd-3m", "origin_choice": 2, "cell": {"a": 6.774}, "sites": [["Nb", "8a", 0.125, 0.125, 0.125], ["Co", "16d", 0.5, 0.5, 0.5]]}}, "values": {"volume_Å3_per_atom": 12.43, "density_g_per_cm3": 9.39, "formation_energy_eV_per_atom": -0.182, "band_gap_eV": 0.0, "magnetic_order": "none"}, "measured": ["Measured at an unlisted temperature: a = 6.774 Å (Pargeter and Hume-Rothery, Journal of the Less-Common Metals 12, 366, 1967; COD 1525052). The relaxed volume is 4.1% smaller."], "notes_on_the_results": {"notes": ["Relaxed NbCo₂: space group Fd-3m, 6 atoms in the primitive cell, 12.43 Å³ per atom, 9.39 g/cm³", "Neighbours: Nb has 12 Co at 2.77 Å and 4 Nb at 2.89 Å. Co has 6 Co at 2.36 Å and 6 Nb at 2.77 Å [icosahedron].", "Formation energy: −0.182 eV per atom, from bcc Nb (space group Im-3m) and ferromagnetic hcp Co (space group P6_3/mmc).", "Magnetism: no moments. No lower state came from starting with parallel or opposed spins. The first, coarse run had moments, which died in the relaxation.", "Band gap (vdW-DF3-opt2): none, so it is a metal. The density of states at the Fermi level, averaged over about 0.1 eV, is 1.53 per eV per atom."]}, "run_times": {"this_calculation": ["VASP, vdW-DF3-opt2 single point, 12 runs: from 45 s (6 atoms, 7×7×7 k-mesh, light settings) to 7.5 min (12 atoms, 256 k-points, spin-polarised, light settings) on 16 vCPUs, summing to 26 min.", "The learned potential PET-OMat, finite-difference Hessian to precondition DFT's relaxation, 2 runs (6 atoms): 7 to 8 s each on 4 vCPUs (AMD EPYC).", "VASP, vdW-DF3-opt2 relaxation, 2 runs (6 atoms, 7×7×7 k-mesh, spin-polarised, 3 steps): 5.5 to 7.2 min each on 16 vCPUs (AMD EPYC).", "VASP, vdW-DF3-opt2 single point with band energies (6 atoms, 9×9×9 k-mesh, bands at 68 k-points): 1.8 min on 16 vCPUs (Intel Xeon).", "Together these used 11 vCPU-hours."]}}